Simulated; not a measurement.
{"formula": "Sc2Cr4Zn3C3", "space_group": "C2/c", "property": "plasma frequency and Fermi velocity", "method": {"name": "r²SCAN", "program": "The DFT code and BoltzTraP2 26.3.1", "known_error": "In our tests on 28 metals, its plasma frequencies missed the measured ones by 13% in the median and were mostly too high, most of all in the magnets Fe and FeSn, at 1.7 and 2.6 times the measured."}, "notes": ["BoltzTraP2 interpolated the bands from 4016 irreducible k-points. The sums over the Fermi surface are at 300 K, without spin–orbit coupling. The plasma frequency is Drude's, unscreened. All electrons are taken to have one mean free path λ, which isn't calculated. Correlations that make electrons heavier are left out.", "These are the figures of the magnetic order that is given, and can change much with that order.", "The remaining notes are on the crystal's structure and ground state.", "r²SCAN can give a metal moments that are too large, or that the real one lacks, and can choose the wrong order."], "structure": {"cell": {"a": 9, "b": 5.198, "c": 13.237, "beta": 103.64}, "sites": [["Sc", "8f", 0.0409, 0.0795, 0.8886], ["Cr", "8f", 0.1089, 0.4052, 0.0742], ["Cr", "8f", 0.2304, 0.4221, 0.4258], ["Zn", "4e", 0, 0.4278, 0.25], ["Zn", "8f", 0.2454, 0.1609, 0.2509], ["C", "4c", 0.25, 0.25, 0], ["C", "8f", 0.0866, 0.26, 0.4997]], "relaxed_in": "r²SCAN", "starting_structure": "a calculated one from the Open Quantum Materials Database"}, "values": {"plasma_frequency_eV": 0.77, "rms_fermi_velocity_1e5_m_per_s": 1.03, "resistivity_times_mean_free_path_1e-16_ohm_m2": 93.8, "lowest_plasma_frequency_eV": 0.74, "highest_plasma_frequency_eV": 0.84, "resistivity_times_mean_free_path_along_best_axis_1e-16_ohm_m2": 83.1, "resistivity_times_mean_free_path_along_worst_axis_1e-16_ohm_m2": 101}, "ground_state": {"method": "r²SCAN", "program": "dft", "energy_above_hull_meV_per_atom": 0, "magnetic_order": "antiferromagnetic"}, "notes_on_the_results": {"notes": ["The plasma frequency is 0.84 eV at 6° from c and 0.74 across that direction, with a root mean square of 0.77. On their own k-mesh, these sums have 0.27 states per eV and atom at the Fermi level.", "The resistivity times λ is 83.1 × 10⁻¹⁶ Ω m² at 6° from c, 99.5 at 6° from the normal to the bc plane and 101 along b, with a harmonic mean of 93.8."]}, "run_times": {"this_property": ["r²SCAN single point with band energies, 19 runs (24 atoms, 300 k-points, spin-polarised): from 1.9 min (bands at 70 k-points) to 11 min (bands at 502 k-points) on 16 vCPUs, summing to 98 min.", "BoltzTraP2, band interpolation and Boltzmann transport, 4 runs (24 atoms): from 4 s (22 bands, 70 irreducible k-points) to 13 s (22 bands, 1,469 irreducible k-points) on 4 vCPUs (Intel Xeon), summing to 28 s.", "BoltzTraP2, band interpolation and Boltzmann transport (24 atoms, 24 bands, 4,016 irreducible k-points): 50 s on 32 vCPUs (AMD EPYC).", "Together these used 27 vCPU-hours."]}}